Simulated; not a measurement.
{"formula": "Li2MnCl4", "space_group": "Imma", "property": "magnetic ordering temperature, exchange couplings and magnons", "method": {"name": "r²SCAN+U (U = 1.7 eV on Mn) fit to collinear orders' energies, with a classical Monte Carlo", "program": "The DFT code and UppASD 6.0.2", "known_error": "On oxides and fluorides with a U it was mostly too low, and came within a quarter of the measured ordering temperature for 7 of 9 in our first test but only 1 of 11 in a second, where it gave 0.1 to 2 times the measured one, and it was far too high for a ferromagnetic iodide."}, "notes": ["The couplings are from the energies of collinear orders, with the relaxed crystal held. 14 runs were made, in cells of up to 28 atoms. The k-meshes have 18 to 27 points.", "The magnons are from linear spin-wave theory without anisotropy.", "The Curie–Weiss temperature is much rougher than an ordering temperature, and can have the wrong sign where couplings compete.", "A coupling's neighbours are the number of such pairs that an atom of its first site has, on average.", "With the same couplings, quantum spins S would have mean-field and Curie–Weiss temperatures (S + 1)/S times as large as these classical ones.", "With a U the couplings and magnons may still be too strong. Classical spins order too low, which can hide that in the temperature.", "The remaining notes are on the crystal's structure and ground state.", "In our tests on five chlorides and bromides, the gap in r²SCAN with a U was up to 1.5 eV too narrow.", "r²SCAN+U can choose the wrong magnetic order, or give one to a crystal that really has none."], "caution": "Some of these results are doubtful; see the notes after them.", "values": {"neel_temperature_K": 2.2, "mean_field_temperature_K": 3.6, "curie_weiss_temperature_K": -2.6, "model_keeps_the_order": true, "magnon_bandwidth_meV": 0.77, "fastest_magnon_speed_km_per_s": 0.25, "slowest_magnon_speed_km_per_s": 0.08, "mean_spins_with_what_they_induce_μB": {"Mn": 5.0}, "chief_couplings": [{"pair": "Mn–Mn", "distance_Å": 3.75, "neighbours": 2, "spins": "parallel", "J_meV": 0.28}, {"pair": "Mn–Mn", "distance_Å": 6.4, "neighbours": 4, "spins": "opposed", "J_meV": 0.02}, {"pair": "Mn–Mn", "distance_Å": 7.36, "neighbours": 2, "spins": "parallel", "J_meV": -0.08}, {"pair": "Mn–Mn", "distance_Å": 7.41, "neighbours": 4, "spins": "opposed", "J_meV": -0.13}, {"pair": "Mn–Mn", "distance_Å": 7.41, "neighbours": 4, "spins": "opposed", "J_meV": -0.09}, {"pair": "Mn–Mn", "distance_Å": 7.49, "neighbours": 2, "spins": "parallel", "J_meV": -0.14}]}, "structure": {"cell": {"a": 7.358, "b": 7.492, "c": 10.462}, "sites": [["Li", "4c", 0.25, 0.25, 0.25], ["Li", "4e", 0, 0.25, 0.6398], ["Mn", "4a", 0, 0, 0], ["Cl", "8h", 0, 0.0152, 0.2391], ["Cl", "8i", 0.2399, 0.25, 0.002]], "relaxed_in": "r²SCAN+U (U = 1.7 eV on Mn)", "starting_structure": "a calculated one from the Materials Project"}, "ground_state": {"method": "r²SCAN+U", "program": "dft", "energy_above_hull_meV_per_atom": 0, "magnetic_order": "antiferromagnetic"}, "notes_on_the_results": {"notes": ["They are fitted to E = −Σ J e·e over pairs of unit vectors, so a positive J favours parallel spins. There are 6 couplings, out to 7.5 Å, which take in those of longer bonds. The fit misses the energies by 0.04 meV per spin, where those energies span 1.4 meV per spin. So large a misfit could hide weak couplings that matter, so the results are rough.", "All of one atom's couplings add up to: Mn +0.92 meV. In such a sum each counts as positive where it favours this order. In the model, parallel spins lie 0.80 meV per spin above this order, with the structure held.", "In the model this order is stable against every small turn, so no spiral, canting or other order lies lower.", "Couplings that oppose this order cancel 36% of those that favour it. The Monte Carlo's figure is sensitive to errors in that share."]}, "run_times": {"this_property": ["r²SCAN+U single point, 12 runs (28 atoms, spin-polarised): from 4 s to 16 s (both of those: 3×3×3 k-mesh) on 16 vCPUs, summing to 2.0 min.", "r²SCAN+U single point, 2 runs (14 atoms, 3×3×3 k-mesh, spin-polarised): 8 to 9 s each on 4 vCPUs (Intel Xeon).", "UppASD, classical Heisenberg Monte Carlo temperature scan with the model's ground state and spin waves (4 spins and 36 couplings per cell, supercells of some thousands of spins): 18 s on 16 vCPUs (Intel Xeon).", "Together these used 38 vCPU-minutes."]}}